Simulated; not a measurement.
{"conductor": "CoSi2 (fluorite)", "boundary": "Σ3 (112)[1-10] symmetric tilt boundary", "disorientation_deg": 60.0, "guest": "Ti in place of Si", "series": ["The resistance that guests add to the Σ3 (112)[1-10] symmetric tilt boundary of CoSi2 (fluorite)", "The resistance that Ti adds to conductors' grain boundaries"], "method": "Landauer transmission at zero bias between two semi-infinite perfect crystals, from plane-wave PAW DFT in our DFT code, in r²SCAN, PBEsol and LAK (the meta-GGA of Lebeda, Aschebrock and Kümmel), all on one structure. The junction's potential comes from a slab of 135 atoms, with about 15 Å or more of each crystal, k-points that span 38 Å or more, a Gaussian smearing of 0.1 eV and no search for lower electronic states. Each crystal's potential comes from a bulk run of its own. The plane waves fade out smoothly around 510 eV in r²SCAN, 390 eV in PBEsol and 570 eV in LAK. The conductance per area, G, is averaged over the electrons' energies at 300 K, with the atoms at rest, and is summed over 706 inequivalent k-points in r²SCAN, which the program refined. With G₁ and G₂ the perfect crystals' ballistic conductances, the specific resistance is 1/G − (1/G₁ + 1/G₂)/2, a formula that takes the arriving electrons' directions to be randomised. 1 fΩ m² is 10⁻¹⁵ Ω m². Those sizes and methods are of the cell with 2.89 guests per nm². The clean boundary has the same cutoffs, in its own repeat.", "structure_found_by": "The clean boundary is flat, ordered and at 0 K. 869 trials on interatomic potentials, ranked by the learned potential PET-MAD, proposed its forms, at the crystal's own composition. r²SCAN relaxed the best in a periodic bicrystal, whose boundaries are about 12 Å apart, and this is the lowest that ended soundly, or the simplest that ties with it. It was then set between two perfect crystals at r²SCAN's lattice, which were held at the offset of that bicrystal's grains, and r²SCAN relaxed the 19 Å between them again, in a slab with about 7 Å or more of each. At 0.96 guests per nm², a learned potential proposed the guest's sites, r²SCAN relaxed 8 of them, and the lowest sound one was taken. Each denser cell starts from that site in a smaller repeat, with no new search, so it needn't be the lowest form at its coverage, and whether it would form wasn't calculated. Every cell was relaxed as a bicrystal with guests at one of its two boundaries, whose grains could part and slide, and then between perfect crystals as the clean one was. The guests are an ordered array, and not a random one. The dilute guest had no moment over 0.1 μB, so no cell has spin.", "tests": "On 15 ordered grain boundaries in 11 conductors, 25 Å of each crystal in the slab changed the resistance by at most 0.5%. Relaxing a region about 10 Å thicker around each of those boundaries changed its resistance by at most 2%. As a second code, SIESTA with TBtrans repeated 200 of our smaller ordered boundaries in PBEsol, on the same structures and by the same formula. Of those, 95 had a guest, and 183 were drawn at random. It gave no result on 2 more. Our DFT code's whole resistance differed from SIESTA's by a median 1.3%, and by at most 20%. In seven null tests, in which the guest was the host's own atom in a shaken supercell, the resistance came within 1.5% of the clean boundary's, and our margin for a real change is twice that. Without the refined run, what the guests add in the main method moved by a median 0.2% of the clean boundary's resistance, and by at most 3%, in 51 cells of 19 cases. A null test at copper's coherent twin was then 3.6% off, so without that run the margin is 7% at a boundary that reflects under a tenth.", "lab_check": "We found no usable measurement of what a known amount of an impurity adds to a boundary's resistance. On elemental metals' clean boundaries this method missed its lab check, as in earlier studies, since real polycrystals resisted up to several times as much.", "the_dilute_site": {"about": "In r²SCAN, PBEsol and RPBE, on r²SCAN's structures, scaled to each method's lattice, at a fixed length and at 0 K. A negative energy favours the boundary over the guest's lowest such site in the bulk. In 20 tests, twice the area moved such an energy by about 0.04 eV on average (3 to 6% of the mean size), and by 0.2 eV at most. The lab check above isn't of these energies.", "sort": "in place of Si", "distance_from_the_boundary's_plane_A": 1.21, "segregation_energy_eV": {"r²SCAN": -0.7, "PBEsol": -0.63, "RPBE": -0.61}}, "by_coverage": [{"guests_per_nm2": 0.96, "guests'_spacing_along_their_rows_and_between_those_A": [9.2, 11.3], "doubts": ["Some of these results are doubtful; see the notes after them."], "results": {"r²SCAN": {"specific_resistance_fOhm_m2": 1.86, "conductance_per_fOhm_m2": 0.3231, "perfect_crystal's_ballistic_conductance_per_fOhm_m2": 0.811, "percent_of_channels_reflected": 60.2, "program's_estimate_of_the_k_sum's_error_in_the_conductance_percent": 0.6}, "PBEsol": {"specific_resistance_fOhm_m2": 1.74, "conductance_per_fOhm_m2": 0.3378, "perfect_crystal's_ballistic_conductance_per_fOhm_m2": 0.817, "percent_of_channels_reflected": 58.7, "program's_estimate_of_the_k_sum's_error_in_the_conductance_percent": 0.6}, "LAK": {"specific_resistance_fOhm_m2": 1.98, "conductance_per_fOhm_m2": 0.3105, "perfect_crystal's_ballistic_conductance_per_fOhm_m2": 0.806, "percent_of_channels_reflected": 61.5, "program's_estimate_of_the_k_sum's_error_in_the_conductance_percent": 0.7}}, "clean_boundary's_specific_resistance_fOhm_m2": {"r²SCAN": 1.71, "PBEsol": 1.6, "LAK": 1.8}, "added_resistance_fOhm_m2": {"r²SCAN": 0.15, "PBEsol": 0.13, "LAK": 0.18}, "added_as_percent_of_the_clean": {"r²SCAN": 9, "PBEsol": 8, "LAK": 10}, "agreement": "All 3 methods with a value have it raise the resistance, by 8% to 10%.", "in_r²SCAN": {"guest's_neighbours_within_1.25_times_its_shortest_bonds_A": {"Co": [2.34, 2.46, 2.49, 2.49, 2.86], "Si": [2.48, 2.62, 2.62, 2.66, 2.66, 2.75]}, "widening_over_the_clean_boundary_A": 0.03, "grains'_slide_from_the_start_A": 0.02, "largest_change_in_a_distance_under_3.5_A_from_the_start_A": 0.04, "guest's_Bader_charge_e": 1.41}, "notes_on_the_results": {"doubts": ["In r²SCAN and PBEsol and LAK this cell or the clean one lacks the second, refined self-consistent run, so their difference is less sure."]}}, {"guests_per_nm2": 2.89, "guests'_spacing_along_their_rows_and_between_those_A": [3.8, 9.2], "doubts": ["Some of these results are doubtful; see the notes after them."], "results": {"r²SCAN": {"specific_resistance_fOhm_m2": 1.68, "conductance_per_fOhm_m2": 0.3435, "perfect_crystal's_ballistic_conductance_per_fOhm_m2": 0.812, "percent_of_channels_reflected": 57.7, "program's_estimate_of_the_k_sum's_error_in_the_conductance_percent": 0.6}, "PBEsol": {"specific_resistance_fOhm_m2": 1.6, "conductance_per_fOhm_m2": 0.3539, "perfect_crystal's_ballistic_conductance_per_fOhm_m2": 0.818, "percent_of_channels_reflected": 56.7, "program's_estimate_of_the_k_sum's_error_in_the_conductance_percent": 0.6}, "LAK": {"specific_resistance_fOhm_m2": 1.77, "conductance_per_fOhm_m2": 0.3323, "perfect_crystal's_ballistic_conductance_per_fOhm_m2": 0.807, "percent_of_channels_reflected": 58.8, "program's_estimate_of_the_k_sum's_error_in_the_conductance_percent": 0.7}}, "clean_boundary's_specific_resistance_fOhm_m2": {"r²SCAN": 1.71, "PBEsol": 1.6, "LAK": 1.8}, "added_resistance_fOhm_m2": {"r²SCAN": -0.03, "PBEsol": 0.0, "LAK": -0.03}, "added_as_percent_of_the_clean": {"r²SCAN": -2, "PBEsol": 0, "LAK": -2}, "agreement": "The change is within our margin of 3% in every method.", "in_r²SCAN": {"guest's_neighbours_within_1.25_times_its_shortest_bonds_A": {"Co": [2.37, 2.44, 2.44, 2.47, 2.93], "Si": [2.53, 2.62, 2.62, 2.66, 2.66, 2.74]}, "widening_over_the_clean_boundary_A": 0.07, "grains'_slide_from_the_start_A": 0.07, "largest_change_in_a_distance_under_3.5_A_from_the_start_A": 0.15, "guest's_Bader_charge_e": 1.41}, "notes_on_the_results": {"doubts": ["In r²SCAN and PBEsol and LAK this cell or the clean one lacks the second, refined self-consistent run, so their difference is less sure."]}}], "the_boundary": {"about": "In r²SCAN, for the clean boundary in the periodic bicrystal. A bond joins unlike atoms within 2.88 Å. An atom is disturbed if its neighbours lie, as a root mean square, over a tenth of the shortest bond from their places in either grain.", "lattice_constants_A": [5.316, 5.316, 5.316], "energy_J_m2": 0.712, "excess_volume_A3_per_A2": 0.14, "repeat's_area_A2": 34.6, "the_boundary's_plane_is": "no mirror or glide plane", "disturbed_atoms_per_nm2": 43.3, "net_bonds_missing_per_nm2": 2.9, "shortest_distances_A": {"bicrystal": {"Co–Co": 2.41, "Co–Si": 2.22, "Si–Si": 2.42}, "bulk": {"Co–Co": 3.76, "Co–Si": 2.3, "Si–Si": 2.66}}}, "structure_at_2.89_guests_per_nm2": {"guest's_place_among_the_atoms_between_counted_from_0": 22, "repeat_in_the_plane_A": [[3.7587, 0.0, 0.0], [0.0, 9.2068, 0.0]], "lower_crystal": {"fills_the_heights_below_A": 2.688, "vectors_A": [[-3.7587, 0.0, 0.0], [0.0, -9.2068, 0.0], [1.8793, -3.0689, 1.085]], "atoms_A": [["Co", 2.819, -1.196, -0.024], ["Si", 2.819, -0.429, 2.146], ["Si", 2.819, 1.105, 6.486]]}, "atoms_between_A": [["Si", 0.94, 1.097, 3.213], ["Si", 0.94, 5.701, 3.24], ["Co", 0.94, 8.005, 3.232], ["Si", 2.819, 7.233, 4.312], ["Si", 2.819, 2.635, 4.316], ["Co", 2.819, 4.932, 4.321], ["Si", 0.94, 4.165, 5.407], ["Si", 0.94, 8.763, 5.408], ["Co", 0.94, 1.856, 5.379], ["Si", 2.819, 1.092, 6.461], ["Co", 2.819, 7.989, 6.489], ["Si", 2.819, 5.687, 6.494], ["Si", 0.94, 2.629, 7.561], ["Si", 0.94, 7.232, 7.585], ["Co", 0.94, 4.934, 7.588], ["Co", 2.82, 1.856, 8.636], ["Si", 2.819, 8.769, 8.635], ["Si", 2.819, 4.171, 8.719], ["Si", 0.94, 1.072, 9.72], ["Si", 0.94, 5.654, 9.753], ["Co", 0.94, 7.997, 9.781], ["Si", 2.819, 7.226, 10.687], ["Ti", 2.82, 2.526, 10.911], ["Co", 2.819, 4.994, 10.924], ["Si", 0.94, 3.992, 11.99], ["Si", 0.94, 8.414, 12.056], ["Co", 0.94, 1.498, 12.088], ["Si", 2.819, 6.596, 13.059], ["Co", 2.819, 4.307, 13.24], ["Si", 2.82, 1.991, 13.38], ["Co", 0.94, 7.409, 14.103], ["Si", 0.94, 0.516, 14.255], ["Si", 0.94, 5.075, 14.327], ["Si", 2.819, 8.119, 15.322], ["Si", 2.819, 3.555, 15.387], ["Co", 2.819, 1.207, 15.43], ["Si", 0.94, 6.63, 16.366], ["Co", 0.94, 4.314, 16.482], ["Si", 0.94, 2.002, 16.502], ["Co", 2.819, 7.356, 17.487], ["Si", 2.819, 5.067, 17.558], ["Si", 2.819, 0.452, 17.574], ["Si", 0.94, 8.119, 18.599], ["Si", 0.94, 3.526, 18.644], ["Co", 0.94, 1.215, 18.655], ["Si", 2.819, 2.005, 19.718], ["Si", 2.819, 6.612, 19.695], ["Co", 2.819, 4.306, 19.721], ["Si", 0.94, 5.076, 20.796], ["Si", 0.94, 0.465, 20.819], ["Co", 0.94, 7.376, 20.786]], "upper_crystal": {"fills_the_heights_above_A": 21.342, "vectors_A": [[3.7587, 0.0, 0.0], [0.0, 9.2068, 0.0], [-1.8793, 3.0689, 1.085]], "atoms_A": [["Co", 0.94, 10.448, 12.119], ["Si", 0.94, 9.681, 14.289], ["Si", 0.94, 8.146, 18.629]]}}, "run_times": ["r²SCAN relaxation between two leads, in our DFT code (87 atoms): 24 s on one H200.", "r²SCAN relaxation of a bicrystal and its third vector, in our DFT code, 2 runs (198 atoms): 11 to 15 s each on one H100.", "r²SCAN relaxation between two leads, in our DFT code, 2 runs (87 to 261 atoms): 13 to 30 s each on one H100.", "r²SCAN transmission in our DFT code, 3 runs (135 to 405 atoms): 70 to 387 s each on one H100.", "PBEsol transmission in our DFT code (405 atoms): 304 s on one H100.", "LAK transmission in our DFT code, 3 runs (135 to 405 atoms): 63 to 472 s each on one H100.", "PBEsol transmission in our DFT code, 2 runs (135 atoms): 467 to 939 s each on 32 vCPUs (AMD EPYC).", "r²SCAN relaxation of a bicrystal and its third vector, in our DFT code, 2 runs (66 atoms): 37 to 119 s each on 16 vCPUs (AMD EPYC, Intel Xeon)."]}